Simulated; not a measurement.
{"formula": "AlPSe4", "space_group": "C2/c", "property": "refractive index and optical absorption", "method": {"name": "r²SCAN+rVV10 by independent particles, moved to HSE06's gap, without excitons, local fields, phonons or spin–orbit coupling", "program": "dft", "known_error": "In our tests on 54 crystals with direct gaps over 1.2 eV, it missed the refractive index measured below the gap by 3% on average, while Abbe numbers were about a quarter too high, and absorption near the edge was often only half the measured."}, "notes": ["Local fields would lower the index and the absorption most for light polarised perpendicular to its chains.", "The onsets share the error of HSE06's gap. In our tests on 150 semiconductors to which it gave 1 to 4 eV, HSE06 missed the measured gap by 0.3 eV on average, and was up to about 1 eV too narrow in ionic ones.", "Coordinates of k are in the reciprocal axes of the conventional cell.", "The remaining notes are on the crystal's structure and ground state.", "The gap in r²SCAN+rVV10 is typically 20 to 30% too narrow, by our tests."], "caution": "The crystal's structure or ground state is in some doubt; see the notes after the results.", "values": {"refractive_index_at_long_wavelengths": 2.33, "electronic_permittivity": 5.45, "refractive_index_at_589_nm": 2.48, "refractive_index_at_589_nm_by_polarisation": {"at 43° from c": 2.38, "at 17° from a": 2.42, "along b": 2.64}, "birefringence_at_long_wavelengths": 0.233, "birefringence_at_589_nm": 0.259, "abbe_number": null, "onset_of_direct_absorption_at_1_per_μm_eV": 2.67, "onset_above_band_gap_eV": 0.39, "onset_of_direct_absorption_at_10_per_μm_eV": 3.41, "direct_absorption_at_589_nm_per_μm": 0, "efficiency_of_an_ideal_solar_cell_0.5_μm_thick_by_direct_absorption_percent": 9.2}, "structure": {"cell": {"a": 11.157, "b": 5.969, "c": 11.223, "beta": 115.99}, "sites": [["Al", "4e", 0, 0.0608, 0.25], ["P", "4e", 0, 0.5603, 0.25], ["Se", "8f", 0.046, 0.2113, 0.9211], ["Se", "8f", 0.1722, 0.3333, 0.2953]], "relaxed_in": "r²SCAN+rVV10", "starting_structure": "a calculated one from the Open Quantum Materials Database"}, "ground_state": {"method": "r²SCAN+rVV10", "program": "dft", "energy_above_hull_meV_per_atom": 18, "magnetic_order": "none"}, "notes_on_the_results": {"notes": ["Every transition is moved up by 0.66 eV, which makes the least direct gap 2.39 eV, as in HSE06. The band gap in HSE06 is 2.28 eV, and without phonons nothing is absorbed between the two.", "The transition across r²SCAN+rVV10's least direct gap, at the zone-boundary point k = (1, 0, 0), is weak: its Kane energy 2|p|²/m is 0.06 eV, as a mean over polarisations. That is summed over the 2 transitions within about 0.03 eV of the lowest. The first transition at that point whose mean Kane energy is 1 eV or more lies 1.70 eV higher.", "Some polarisation reaches 1 per μm at 2.58 eV, and at 2.86 eV all of them do, a spread of 0.28 eV. The first polarisation lies at 42° from a and the last along b, 90° apart.", "Up to 9 eV, the mean ε₂, smoothed by 0.1 eV, has peaks of 7.3 at 5.1 eV and 8.4 at 8.4 eV.", "The mean index rises by 0.1577 from 656 to 486 nm, for an Abbe number of 9.4, which doesn't count, since the crystal absorbs at or near those wavelengths.", "Sunlight (AM1.5G) offers 9.2 mA/cm² above the band gap of 2.28 eV, of which a film 500 nm thick on a mirror, with no reflection at its front, absorbs 5.0 by direct transitions. With only the radiative loss of a perfect absorber with that gap, a film's efficiency would be 9.2%.", "The remaining notes are on the crystal's structure and ground state.", "The crystal's relaxation began in space group P-1 with 12 atoms in the primitive cell, and ended within 0.03 Å of the higher symmetry of space group C2/c.", "The crystal lies 18 meV per atom above another structure of this formula, one built by analogy with a form of AlPS₄, in space group P-42c."]}, "run_times": {"this_property": ["HSE06 single point with band energies (12 atoms, 32 k-points, bands at 5 k-points): 43 s on 16 vCPUs (AMD EPYC).", "r²SCAN+rVV10 single point with independent-particle optics, 2 runs (12 atoms, 60 k-points): 19 s (1 k-point for the optics, 23 empty bands) and 3.5 min (60 empty bands, k·p interpolation between the k-points) on 16 vCPUs (AMD EPYC).", "Together these used 72 vCPU-minutes."]}}